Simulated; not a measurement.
{"formula": "SrNbO3", "space_group": "I4/mcm", "property": "electron–phonon coupling and superconductivity", "method": {"name": "An attempt at harmonic phonons and their coupling to the electrons by linear response in r²SCAN, without spin–orbit coupling", "program": "dft", "known_error": "In our tests, several metals that have been made had an imaginary phonon in PBEsol, and of the 48 that didn't, three had one in r²SCAN."}, "notes": ["The remaining notes are on the crystal's structure and ground state.", "A measured crystal that otherwise matches it is reported with a distortion to a lower symmetry, which the calculated one lacks."], "structure": {"cell": {"a": 5.684, "c": 8.108}, "sites": [["Sr", "4b", 0, 0.5, 0.25], ["Nb", "4c", 0, 0, 0], ["O", "4a", 0, 0, 0.25], ["O", "8h", 0.2201, 0.7201, 0]], "relaxed_in": "r²SCAN", "starting_structure": "a calculated one from the Alexandria database"}, "values": {"electron_phonon_coupling_lambda": null, "superconducting_temperature_K": null}, "ground_state": {"method": "r²SCAN", "program": "dft", "energy_above_hull_meV_per_atom": 1, "magnetic_order": "none"}, "notes_on_the_results": {"notes": ["No value is given. In r²SCAN it has an imaginary harmonic phonon, of 5.8i meV at q = (0.5, 0.5, 0) in the reciprocal axes of the cell that is given. The crystal may distort, or be held by its atoms' own motion, or the functional may be wrong. In that phonon, O has 97% of the atoms' mean square displacement. That displacement is 51% along c and 49% in the plane of a and b. Of the mean square motion between O and its nearest neighbours (Nb), nearly all is across the bonds."]}, "run_times": {"this_property": ["r²SCAN single point, 2 runs (10 atoms): 10 s (75 k-points) and 16 s (9×9×9 k-mesh) on 4 vCPUs (Intel Xeon).", "r²SCAN relaxation (10 atoms, 7×7×7 k-mesh, 3 steps): 7 s on 16 vCPUs (Intel Xeon).", "r²SCAN DFPT electron–phonon coupling with its ground state, Boltzmann resistivity and Eliashberg equations, stopped early after an imaginary phonon (10 atoms, 6×6×6 k-mesh, 2×2×2 q-mesh): 88 s on 16 vCPUs (Intel Xeon).", "Together these used 27 vCPU-minutes."]}}